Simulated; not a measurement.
{"formula": "HoVO4", "space_group": "I4_1/amd", "property": "relaxed structure and ground state", "method": {"name": "PBEsol", "program": "our DFT code", "in_general": "The crystal is relaxed with density functional theory in our DFT code, a plane-wave PAW code, using PBEsol, a GGA functional, with spin. DFT starts from a learned potential's guess (PET-MAD or PET-OMat) where that lies near the starting structure, and from the starting structure too where the guess goes far. A few collinear magnetic orders are tried wherever a moment survives, and the relaxation keeps the starting symmetry unless such an order lowers it. All this is at 0 K, for perfectly ordered crystals, without zero-point energy, spin–orbit coupling, a Hubbard U or long-range dispersion forces.", "caveats": ["Holding 4f in the core can leave false steps in formation energy against La and Lu, which keep it in the valence. We haven't measured them in PBEsol. A frozen 4f shell overstates the lanthanides' contraction. In our r²SCAN tests against measured cells, insulators' volumes were typically 2% too large with Pr or Nd and 1 to 2% too small with Dy to Tm, against 0.5% too large with Y, La or Lu.", "Our PAW files hold the 4f electrons of Ho in the core, as those of a trivalent ion, so its 4f moments and levels are left out unless a method treats that shell by name."]}, "notes": ["Ho is calculated as trivalent, with its 4f electrons held in the core, so their moment and levels are left out. Its PAW file is pslibrary's, regenerated by Quantum ESPRESSO 7.5's atomic code with an added f projector that was set by agreement with VASP.", "Holding 4f in the core can leave false steps in formation energy against La and Lu, which keep it in the valence. We haven't measured them in PBEsol. A frozen 4f shell overstates the lanthanides' contraction. In our r²SCAN tests against measured cells, insulators' volumes were typically 2% too large with Pr or Nd and 1 to 2% too small with Dy to Tm, against 0.5% too large with Y, La or Lu."], "structure": {"origin_choice": 2, "cell": {"a": 7.077, "c": 6.21}, "sites": [["Ho", "4a", 0, 0.75, 0.125], ["V", "4b", 0, 0.25, 0.375], ["O", "16h", 0, 0.0649, 0.1991]], "relaxed_in": "PBEsol", "starting_structure": "a measured one from the Crystallography Open Database", "before_relaxation": {"space_group": "I4_1/amd", "origin_choice": 2, "cell": {"a": 7.121, "c": 6.293}, "sites": [["Ho", "4a", 0, 0.75, 0.125], ["V", "4b", 0, 0.25, 0.375], ["O", "16h", 0, 0.064, 0.203]]}}, "values": {"volume_Å3_per_atom": 12.96, "density_g_per_cm3": 5.98, "formation_energy_eV_per_atom": -3.108, "band_gap_eV": 2.92, "least_direct_gap_eV": 2.92, "magnetic_order_without_4f_moments": "none"}, "measured": ["Measured at an unlisted temperature: a = 7.121 Å and c = 6.293 Å (Fuess and Kallel, Journal of Solid State Chemistry 5, 11, 1972; COD 1526061). The relaxed volume is 2.5% smaller. In the measured cell, the relaxed fractional coordinates put every atom within 0.03 Å of its measured place."], "notes_on_the_results": {"notes": ["Relaxed HoVO₄: space group I4_1/amd, 12 atoms in the primitive cell, 12.96 Å³ per atom, 5.98 g/cm³", "Neighbours: Ho has 8 O (4 at 2.28 and 4 at 2.40 Å). V has 4 O at 1.71 Å [VO₄ tetrahedron, angles 100 to 114°]. O has 1 V at 1.71 Å and 2 Ho at 2.28 and 2.40 Å. The shortest Ho–V distance is 3.11 Å, Ho–Ho 3.86 Å and V–V 3.86 Å.", "Formation energy: −3.108 eV per atom, from hcp Ho (space group P6_3/mmc), bcc V (space group Im-3m) and O₂ molecules.", "Magnetism: no moments survive from a start with parallel spins. Ho's 4f moment is left out, since its 4f electrons are held in the core.", "Band gap (PBEsol): 2.92 eV, direct, at Γ."]}, "run_times": {"this_calculation": ["Our DFT code, PBEsol single point, 2 runs (12 atoms): 5 s (4×4×4 k-mesh, spin-polarised) and 5 s (256 k-points) on 4 vCPUs (AMD EPYC).", "Our DFT code, PBEsol relaxation (12 atoms, 4×4×4 k-mesh, 6 steps): 10 s on 4 vCPUs (AMD EPYC).", "Our DFT code, PBEsol single point with band energies, 2 runs (12 atoms, 4×4×4 k-mesh): 3 s (bands at 9 k-points) and 5 s (bands at 60 k-points) on 4 vCPUs (AMD EPYC).", "Together these used 1.9 vCPU-minutes."]}}